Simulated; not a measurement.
{"series": "Hf0.5Zr0.5O2 with 4 X on cation sites, in a cell of 32 formula units, as a (111) film at 0% strain", "what_changes": "the element X", "about": "These values are gathered from the members' own records, and the series may have further members that aren't given here. A pair of members is compared in the methods that have both. The methods disagree on it if two put it in opposite orders, each by more than any stated margin, and it's otherwise too close to tell if one is within that margin. Signs are counted likewise. A percentage is null where the mean size is within the margin. Agreement between methods doesn't show that they're right.", "quantities": [{"quantity": "the monoclinic (P2₁/c) phase's energy over that of the polar phase in the film's named orientation, in meV per formula unit"}, {"quantity": "the tetragonal (P4₂/nmc) phase's energy over that of the polar phase in the film's named orientation, in meV per formula unit"}, {"quantity": "the best-oriented polar phase's energy over that of the polar phase in the film's named orientation, in meV per formula unit"}, {"quantity": "the polar phase's gap, in eV", "methods_and_checks": ["DFT, from structures that the learned potential PET-MAD proposed. Each semilocal functional has its own relaxations, and any other method is a single point on those of r²SCAN+rVV10. A film is a bulk cell, strained from its own composition's stress-free polar phase. The gap counts a defect's level. The nearest checks against measurements follow. The HSE06 gap, against a film of Hf0.5Zr0.5O2: 6% too high on 1 value (mark 10%). This met our marks."], "agreement": {"margin": 0.03, "all methods": {"on_each_pair's_order": {"agree": 1, "disagree": 0}}, "r²SCAN against r²SCAN+rVV10": {"on_each_pair's_order": {"agree": 1, "disagree": 0}, "mean_difference": -0.015, "mean_absolute_difference_as_percent_of_the_mean_size": 0.9}, "PBEsol against r²SCAN+rVV10": {"on_each_pair's_order": {"agree": 1, "disagree": 0}, "mean_difference": -0.335, "mean_absolute_difference_as_percent_of_the_mean_size": 11.9}, "LDA against r²SCAN+rVV10": {"on_each_pair's_order": {"agree": 1, "disagree": 0}, "mean_difference": -0.295, "mean_absolute_difference_as_percent_of_the_mean_size": 10.5}, "HSE06 against r²SCAN+rVV10": {"on_each_pair's_order": {"agree": 1, "disagree": 0}, "mean_difference": 1.42, "mean_absolute_difference_as_percent_of_the_mean_size": 50.4}}}, {"quantity": "the barrier to uniform reversal by the tetragonal structure, in meV per formula unit"}, {"quantity": "the barrier to uniform reversal across the cation planes, in meV per formula unit"}, {"quantity": "the barrier on the lowest free path found, in meV per formula unit"}, {"quantity": "the polarisation that reverses by the tetragonal structure, in μC/cm²", "methods_and_checks": ["DFT, from structures that the learned potential PET-MAD proposed. Each semilocal functional has its own relaxations, and any other method is a single point on those of r²SCAN+rVV10. A film is a bulk cell, strained from its own composition's stress-free polar phase. The nearest checks against measurements follow, for r²SCAN+rVV10. The polarisation by the tetragonal route, against spontaneous ones inferred from Y-doped HfO2 films: 12% off on 3 values (mark 20%). This met our marks. That polarisation, against √3 times the remanent one of (111) HfO2 films with Ce, Y or Zr: 2.1 times as large on 5 values (mark 20%); the changes are 46% off; 2 of 2 go the right way. This missed our marks. A remanent value counts only the part of a film that is polar and switches."], "agreement": {"margin": 0.3, "all methods": {"on_each_pair's_order": {"agree": 1, "disagree": 0}}, "r²SCAN against r²SCAN+rVV10": {"on_each_pair's_order": {"agree": 1, "disagree": 0}, "mean_difference": -3.15, "mean_absolute_difference_as_percent_of_the_mean_size": 6.2}, "PBEsol against r²SCAN+rVV10": {"on_each_pair's_order": {"agree": 1, "disagree": 0}, "mean_difference": 0.55, "mean_absolute_difference_as_percent_of_the_mean_size": 1.1}, "LDA against r²SCAN+rVV10": {"on_each_pair's_order": {"agree": 1, "disagree": 0}, "mean_difference": 3.2, "mean_absolute_difference_as_percent_of_the_mean_size": 6.3}}}, {"quantity": "the polarisation that reverses across the cation planes, in μC/cm²", "methods_and_checks": ["DFT, from structures that the learned potential PET-MAD proposed. Each semilocal functional has its own relaxations, and any other method is a single point on those of r²SCAN+rVV10. A film is a bulk cell, strained from its own composition's stress-free polar phase. The nearest checks against measurements follow, for r²SCAN+rVV10. The polarisation by the tetragonal route, against spontaneous ones inferred from Y-doped HfO2 films: 12% off on 3 values (mark 20%). This met our marks. That polarisation, against √3 times the remanent one of (111) HfO2 films with Ce, Y or Zr: 2.1 times as large on 5 values (mark 20%); the changes are 46% off; 2 of 2 go the right way. This missed our marks. A remanent value counts only the part of a film that is polar and switches."], "agreement": {"margin": 0.3, "all methods": {"on_each_pair's_order": {"agree": 0, "disagree": 1}}, "r²SCAN against r²SCAN+rVV10": {"on_each_pair's_order": {"agree": 0, "disagree": 1}, "mean_difference": 2.65, "mean_absolute_difference_as_percent_of_the_mean_size": 3.8}, "PBEsol against r²SCAN+rVV10": {"on_each_pair's_order": {"agree": 1, "disagree": 0}, "mean_difference": -0.15, "mean_absolute_difference_as_percent_of_the_mean_size": 0.6}, "LDA against r²SCAN+rVV10": {"on_each_pair's_order": {"agree": 1, "disagree": 0}, "mean_difference": -0.9, "mean_absolute_difference_as_percent_of_the_mean_size": 2.3}}}]}